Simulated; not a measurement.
{"formula": "TiTaCAs", "space_group": "P-3m1", "property": "plasma frequency and Fermi velocity", "method": {"name": "r²SCAN", "program": "The DFT code and BoltzTraP2 26.3.1", "known_error": "In our tests on 28 metals, its plasma frequencies missed the measured ones by 13% in the median and were mostly too high, most of all in the magnets Fe and FeSn, at 1.7 and 2.6 times the measured."}, "notes": ["BoltzTraP2 interpolated the bands from 1541 irreducible k-points. The sums over the Fermi surface are at 300 K, without spin–orbit coupling. The plasma frequency is Drude's, unscreened. All electrons are taken to have one mean free path λ, which isn't calculated. Correlations that make electrons heavier are left out."], "structure": {"cell": {"a": 3.278, "c": 11.803}, "sites": [["Ti", "2d", "1/3", "2/3", 0.0941], ["Ta", "2d", "1/3", "2/3", 0.4029], ["C", "1a", 0, 0, 0], ["C", "1b", 0, 0, 0.5], ["As", "2d", "1/3", "2/3", 0.7531]], "relaxed_in": "r²SCAN", "starting_structure": "a calculated one from the Open Quantum Materials Database"}, "values": {"plasma_frequency_eV": 2.74, "rms_fermi_velocity_1e5_m_per_s": 4.7, "resistivity_times_mean_free_path_1e-16_ohm_m2": 32.7, "lowest_plasma_frequency_eV": 2.71, "highest_plasma_frequency_eV": 2.78, "resistivity_times_mean_free_path_along_best_axis_1e-16_ohm_m2": 32.3, "resistivity_times_mean_free_path_along_worst_axis_1e-16_ohm_m2": 33.7}, "ground_state": {"method": "r²SCAN", "program": "dft", "energy_above_hull_meV_per_atom": 25, "magnetic_order": "none"}, "notes_on_the_results": {"notes": ["The plasma frequency is 2.71 eV in the ab plane and 2.78 along c, with a root mean square of 2.74. On their own k-mesh, these sums have 0.18 states per eV and atom at the Fermi level.", "The resistivity times λ is 32.3 × 10⁻¹⁶ Ω m² in the ab plane and 33.7 along c, with a harmonic mean of 32.7.", "The remaining notes are on the crystal's structure and ground state.", "The crystal lies 25 meV per atom above another structure of this formula, one from OQMD in space group P6_3mc."]}, "run_times": {"this_property": ["r²SCAN single point with band energies (8 atoms, 576 k-points, bands at 88 k-points): 22 s on 4 vCPUs (Intel Xeon).", "r²SCAN single point with band energies, 6 runs (8 atoms, 576 k-points): from 4 s (bands at 216 k-points) to 25 s (bands at 1,541 k-points) on 16 vCPUs, summing to 93 s.", "BoltzTraP2, band interpolation and Boltzmann transport, 4 runs (8 atoms, 7 bands): from 4 s (88 irreducible k-points) to 14 s (1,541 irreducible k-points) on 4 vCPUs (AMD EPYC), summing to 26 s.", "Together these used 28 vCPU-minutes."]}}